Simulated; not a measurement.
{"formula": "LaCo2B2C", "space_group": "I4/mmm", "property": "relaxed structure and formation energy", "method": {"name": "r²SCAN", "program": "dft", "known_error": "On magnetic metals in our tests, it missed measured formation enthalpies by 0.08 eV per atom and volumes by 2% on average. Its competing phases and elements may have used any of our builds. Put on one zero, their energies agreed within 0.13 meV per atom in nine of ten, but about one magnetic run in fifty ended in another state."}, "notes": ["A learned potential took the relaxation's first steps, and DFT finished it. No distortion of lower symmetry was looked for, except any that an order of spins or orbitals brings, so the crystal may be unstable against one.", "The hull is built from a list of measured and predicted phases of these elements, in the same method. Most of those were relaxed by a learned potential and then loosely by DFT, which in a few left the potential's cell as it was.", "In our tests the cohesive energies of 22 transition metals missed by 0.4 eV per atom on average, and a compound carries its elements' errors in proportion.", "The states at the Fermi level are averaged over about 0.1 eV.", "Our list of phases has no other structure of this formula, so none was compared.", "r²SCAN puts the magnetic metals Cr, Fe and Co too low in energy beside many of their compounds, so one that has been made can seem unstable, most of all where that element is among its competing phases. In our tests, the formation energies of CoSb, Co₂P, Zr₂Co, HfCo₂, FeGe, FeSi and Cr₃Si lay about 0.1 to 0.2 eV per atom above measured ones, but those of Pt's alloys with Cr or Fe (CrPt₃, FePt, FePt₃ and Fe₃Pt) lay about as far below.", "r²SCAN can give a metal moments that are too large, or that the real one lacks, and can choose the wrong order."], "structure": {"cell": {"a": 3.698, "c": 10.302}, "sites": [["La", "2a", 0, 0, 0], ["Co", "4d", 0, 0.5, 0.25], ["B", "4e", 0, 0, 0.354], ["C", "2b", 0, 0, 0.5]], "relaxed_in": "r²SCAN", "before_relaxation": {"source": "a calculated one from the Alexandria database", "space_group": "I4/mmm", "cell": {"a": 3.721, "c": 10.066}, "sites": [["La", "2a", 0, 0, 0], ["Co", "4d", 0, 0.5, 0.25], ["B", "4e", 0, 0, 0.3499], ["C", "2b", 0, 0, 0.5]]}}, "values": {"formation_energy_eV_per_atom": -0.29, "energy_above_hull_meV_per_atom": 111, "cohesive_energy_eV_per_atom": 5.85, "band_gap_eV": 0.0, "states_at_fermi_level_per_eV_per_atom": 0.35, "unenhanced_sommerfeld_coefficient_mJ_per_K2_per_mol_of_atoms": 0.83, "density_g_per_cm3": 6.84, "volume_Å3_per_atom": 11.74, "magnetic_order": "antiferromagnetic", "kind_of_order_is_decided_in_this_method": true, "net_moment_μB_per_formula_unit": 0.0, "dimensions_of_bonding": 3, "is_polar": false, "nearest_neighbours_Å": {"B–C": 1.5, "Co–B": 2.14, "La–C": 2.62}, "neighbours": {"La": "4 C at 2.62 Å, 10 B (8 at 3.02 and 2 at 3.65 Å), 8 Co at 3.17 Å and 4 La at 3.70 Å", "Co": "4 B at 2.14 Å, 4 Co at 2.62 Å and 4 La at 3.17 Å [CoB₄ tetrahedron, angles 105 to 120°]", "B": "1 C at 1.50 Å and 4 Co at 2.14 Å", "C": "2 B at 1.50 Å (180° apart) and 4 La at 2.62 Å"}, "lowest_mixture_of_other_formulas": [{"formula": "LaB2C2", "space_group": "P4/mbm", "share_of_atoms": 0.417, "formation_energy_eV_per_atom": -0.525, "structure_is_from": "the Materials Project"}, {"formula": "LaCo2B2", "space_group": "I4/mmm", "share_of_atoms": 0.417, "formation_energy_eV_per_atom": -0.437, "structure_is_from": "the Materials Project"}, {"formula": "Co", "share_of_atoms": 0.167}], "energy_above_that_mixture_meV_per_atom": 111}, "notes_on_the_results": {"notes": ["Through its 4 C, La shares edges with 4 La, and corners with 4 La (La–C–La 180°). That count leaves out Co and B.", "The formation energy is relative to double hcp La, ferromagnetic fcc Co (lower in r²SCAN than its usual form), α-rhombohedral B and graphite.", "The relaxed crystal is itself among the listed phases, one built by analogy with a form of CeCo₂B₂C."]}, "run_times": {"relaxation_and_ground_state": ["The learned potential PET-OMat, first guess at the structure, which DFT may not use (6 atoms): 9 s on 4 vCPUs (AMD EPYC).", "r²SCAN single point, 16 runs: from 9 s (6 atoms, 512 k-points, light settings) to 40 s (12 atoms, 256 k-points, spin-polarised, light settings) on 4 vCPUs (Intel Xeon), summing to 6.0 min.", "r²SCAN single point, 4 runs (spin-polarised): from 17 s (12 atoms, 288 k-points, light settings) to 26 s (12 atoms, 600 k-points) on 16 vCPUs, summing to 79 s.", "r²SCAN relaxation, 3 runs (spin-polarised): from 10 s (6 atoms, 576 k-points, 6 steps) to 19 s (12 atoms, 300 k-points, 5 steps) on 16 vCPUs (Intel Xeon), summing to 42 s.", "r²SCAN relaxation, 2 runs (6 atoms, 512 k-points, spin-polarised): 26 s (5 steps) and 33 s (6 steps) on 4 vCPUs (Intel Xeon).", "r²SCAN single point, 2 runs (6 atoms, 512 k-points, spin-polarised, light settings): 2.0 to 2.2 min each on 4 vCPUs (Intel Xeon).", "r²SCAN single point with band energies (12 atoms, 600 k-points, bands at 164 k-points, spin-polarised): 19 s on 16 vCPUs (Intel Xeon).", "Together these used 83 vCPU-minutes."]}}